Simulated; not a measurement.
{"formula": "Rb2LiLaCl6", "space_group": "Fm-3m", "property": "band gap", "method": {"name": "HSE06, without phonons or spin–orbit coupling, but for the values that name the coupling", "program": "dft"}, "structure": {"cell": {"a": 10.512}, "sites": [["Rb", "8c", 0.25, 0.25, 0.25], ["Li", "4a", 0, 0, 0], ["La", "4b", 0.5, 0.5, 0.5], ["Cl", "24e", 0.2388, 0, 0]], "relaxed_in": "r²SCAN+rVV10", "starting_structure": "a calculated one from the Alexandria database"}, "values": {"band_gap_eV": 6.38, "gap_type": "direct", "valence_top_at": "Γ", "conduction_bottom_at": "Γ", "least_direct_gap_eV": 6.38, "band_gap_with_spin_orbit_eV": 6.31}, "ground_state": {"method": "r²SCAN+rVV10", "program": "dft", "energy_above_hull_meV_per_atom": 63, "band_gap_eV": 5.26, "magnetic_order": "none"}, "notes_on_the_results": {"notes": ["The gap with spin–orbit coupling is HSE06's, less the 0.07 eV that the coupling takes from the gap in r²SCAN on this structure."], "on_the_method": {"known_error": "In our tests on 19 halides to which it gave over 6 eV, HSE06 was 2 eV narrower than the measured gap on average."}}, "run_times": {"this_property": ["HSE06 single point with band energies (10 atoms, 16 k-points, bands at 2 k-points): 9 s on 16 vCPUs (Intel Xeon).", "r²SCAN single point, 2 runs (10 atoms): 3 s (3×3×3 k-mesh) and 12 s (5×5×5 k-mesh) on 4 vCPUs (Intel Xeon).", "r²SCAN single point with band energies, 2 runs (10 atoms, 3×3×3 k-mesh): 5 s (bands at 20 k-points) and 10 s (bands at 2 k-points) on 4 vCPUs (Intel Xeon).", "r²SCAN+SOC single point with band energies (10 atoms, 3×3×3 k-mesh, with a search for the band edges over many further k-points): 8 s on 16 vCPUs (Intel Xeon).", "Together these used 6.5 vCPU-minutes.", "Of these, the runs added for a study of the band edges with spin–orbit coupling (methods run: r²SCAN, r²SCAN+SOC) used 4.1 vCPU-minutes.", "A calculation may also rest on runs that weren't added for it."]}}